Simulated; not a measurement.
{"formula": "Ba5In9", "space_group": "Cmcm", "property": "Bader charges", "method": {"name": "r²SCAN, with Bader's analysis of the density", "program": "our DFT code", "known_error": "In our tests on over 100 crystals, our DFT code's and VASP's mean charges of an element differed by 0.01 e in the median, and by about 0.3 e at most, in perchlorates, where our DFT code's match a calculation with all the electrons."}, "notes": ["Sites are numbered by element in the order of the structure's list, and are given only where an element's atoms differ by 0.05 e or more.", "A Bader charge is not an oxidation state: in a salt it's usually smaller, and in an alloy it also counts how the atoms share the space.", "Our own script averages the atoms' charges, and gives any maximum of the density on a bond between two like atoms of a non-metal or metalloid to those atoms.", "Electrons between the atoms, as in an electride, count as an atom's unless the density has a maximum there."], "values": {"mean_charges_e": {"Ba": 1.17, "In": -0.65}, "charges_of_unlike_sites_e": {"In1": -1.13, "In2": -0.59, "In3": -0.57, "In4": -0.58, "In5": -0.62}, "mean_basin_volumes_Å3": {"Ba": 31.1, "In": 35.4}}, "structure": {"cell": {"a": 5.224, "b": 12.305, "c": 29.481}, "sites": [["Ba", "4c", 0, 0.1242, 0.25], ["Ba", "8f", 0, 0.1577, 0.6667], ["Ba", "8f", 0, 0.3509, 0.5418], ["In", "4c", 0, 0.4193, 0.25], ["In", "8f", 0, 0.047, 0.5475], ["In", "8f", 0, 0.131, 0.1224], ["In", "8f", 0, 0.3642, 0.0849], ["In", "8f", 0, 0.4577, 0.661]], "relaxed_in": "r²SCAN", "starting_structure": "a calculated one from the Open Quantum Materials Database"}, "ground_state": {"method": "r²SCAN", "program": "our DFT code", "energy_above_hull_meV_per_atom": 0, "magnetic_order": "none"}, "run_times": {"this_property": ["Our DFT code, r²SCAN single point with Bader charges (28 atoms, 96 k-points): 64 s on 16 vCPUs (Intel Xeon)."]}}